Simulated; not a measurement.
{"formula": "PaTiBr6", "space_group": "C2/m", "property": "refractive index and optical absorption", "method": {"name": "r²SCAN+U+rVV10 by independent particles, moved to HSE06's gap, without excitons, local fields, phonons or spin–orbit coupling", "program": "dft", "known_error": "We have no test on magnets, and in our tests on 54 other crystals with direct gaps over 1.2 eV, it missed the refractive index measured below the gap by 3% on average."}, "notes": ["Spin–orbit coupling, which is left out, splits a partly filled f shell, and may change the gap and this spectrum markedly.", "HSE06 can hold up moments and open a false gap in a compound that is really a metal, as many with one d electron or a mixed valence are.", "The onsets share the error of HSE06's gap. We have no test on such magnets, and in our tests on four magnetic dioxides of actinides HSE06 missed the measured gap by 0.3 eV on average.", "Coordinates of k are in the reciprocal axes of the conventional cell.", "The remaining notes are on the crystal's structure and ground state.", "Few compounds of Pa have been made, so a missing competing phase is likelier than usual.", "A partly filled 5f shell has several states in r²SCAN, and a calculation can end in one that is up to 0.1 eV per atom above the lowest, with another gap and another ranking of the magnetic orders.", "r²SCAN puts the filled 5f levels of protactinium too high and the empty ones too low, so the real gap may be much wider than r²SCAN's, as it was by 1.5 to 2 eV in our tests of three dioxides.", "With spin–orbit coupling a gap in r²SCAN+U+rVV10 is usually too narrow, so it needn't be nearer the real one than the gap without.", "r²SCAN+U+rVV10 can choose the wrong magnetic order, or give one to a crystal that really has none."], "caution": "The crystal's structure or ground state is in some doubt; see the notes after the results.", "structure": {"cell": {"a": 6.769, "b": 11.77, "c": 6.768, "beta": 108.81}, "sites": [["Pa", "2a", 0, 0, 0], ["Ti", "2d", 0, 0.5, 0.5], ["Br", "4i", 0.252, 0, 0.7453], ["Br", "8j", 0.2385, 0.3363, 0.741]], "relaxed_in": "r²SCAN+U+rVV10 (U = 1.4 eV on Ti)", "starting_structure": "a calculated one from the Alexandria database"}, "values": {"refractive_index_at_long_wavelengths": 1.97, "electronic_permittivity": 3.88, "refractive_index_at_589_nm": 2.06, "refractive_index_at_589_nm_by_polarisation": {"along b": 1.95, "at 35° from c": 2.07, "at 54° from a": 2.15}, "birefringence_at_long_wavelengths": 0.135, "birefringence_at_589_nm": 0.208, "abbe_number": null, "onset_of_direct_absorption_at_1_per_μm_eV": 2.81, "onset_above_band_gap_eV": 0.57, "onset_of_direct_absorption_at_10_per_μm_eV": 3.01, "direct_absorption_at_589_nm_per_μm": 0, "efficiency_of_an_ideal_solar_cell_0.5_μm_thick_by_direct_absorption_percent": 6.0}, "ground_state": {"method": "r²SCAN+U+rVV10", "program": "dft", "energy_above_hull_meV_per_atom": 27, "magnetic_order": "ferromagnetic", "kind_of_order_is_decided_in_this_method": false}, "notes_on_the_results": {"notes": ["Every transition is moved up by 1.27 eV, which makes the least direct gap 2.36 eV, as in HSE06. The band gap in HSE06 is 2.24 eV, and without phonons nothing is absorbed between the two.", "The transition across r²SCAN+U+rVV10's least direct gap, at the zone-boundary point k = (0, 0, 0.5), is forbidden or nearly so: its Kane energy 2|p|²/m is under 0.01 eV. No transition at that point up to 3.0 eV higher has a mean Kane energy of 1 eV.", "Direct absorption that is under 1 per μm, but can still matter in a thick piece, begins at the least direct gap of 2.36 eV.", "Some polarisation reaches 1 per μm at 2.79 eV, and at 2.94 eV all of them do, a spread of 0.14 eV. The first polarisation lies at 46° from a and the last along b, 90° apart.", "Up to 9 eV, the mean ε₂, smoothed by 0.1 eV, has peaks of 2.3 at 3.1 eV, 1.3 at 4.5 eV, 2.2 at 5.5 eV and 5.0 at 7.0 eV.", "The mean index rises by 0.1031 from 656 to 486 nm, for an Abbe number of 10.3, which doesn't count, since the crystal absorbs at or near those wavelengths.", "Sunlight (AM1.5G) offers 9.9 mA/cm² above the band gap of 2.24 eV, of which a film 500 nm thick on a mirror, with no reflection at its front, absorbs 3.4 by direct transitions. With only the radiative loss of a perfect absorber with that gap, a film's efficiency would be 6.0%. That is as uncertain as the absorption near the edge.", "The shift exceeds the gap that it corrects, so the strength of the absorption near the edge is uncertain. Where that absorption is strong, the index is uncertain too, even at long wavelengths. In a magnet one shift for all transitions is crude, and those within an ion's own shell, which colour many such crystals, are missing. Local fields would lower the index and the absorption most for light polarised perpendicular to its layers. In our tests on four layered semiconductors, that index less the one within the layers was 0.2 to 0.6 too high, so a large birefringence may be half the real one, and a small one many times too small or of the wrong sign. With Pa, spin–orbit coupling could lower the edge by anything from almost nothing to about 1.2 eV, and no value from this spectrum is corrected for that. If p, d or f levels of Pa form a band edge, spin–orbit coupling mixes them, which can brighten a weak or forbidden transition, though not one that parity forbids, and can shrink the spread between polarisations. r²SCAN+U+rVV10 misplaces the f levels of Pa, so the transitions from or to them are unreliable.", "The remaining notes are on the crystal's structure and ground state.", "The ground state's moments on protactinium are the spins alone, without the orbital moments that spin–orbit coupling brings. The real moments on protactinium, and their order, may be quite different, or they may vanish.", "The magnetic order is undecided, since the lowest states are too close to rank with confidence."]}, "run_times": {"this_property": ["HSE06 single point with band energies, 2 runs (8 atoms, 3×3×3 k-mesh, bands at 7 k-points, spin-polarised): 2.1 to 4.2 min each on 16 vCPUs (Intel Xeon).", "PBEsol+U single point, 2 runs (8 atoms, 12 k-points, spin-polarised): 10 s to 1.9 min each on 4 vCPUs (Intel Xeon).", "PBEsol+U search for the lowest filling of the orbitals (8 atoms, 12 k-points, spin-polarised, light settings): 90 s on 4 vCPUs (Intel Xeon).", "r²SCAN+U+rVV10 single point with independent-particle optics, 2 runs (8 atoms, 240 k-points, spin-polarised): 32 s (1 k-point for the optics, 31 empty bands) and 5.1 min (62 empty bands, k·p interpolation between the k-points) on 16 vCPUs (Intel Xeon).", "Together these used 3.4 vCPU-hours."]}}